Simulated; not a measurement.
{"formula": "La2Pd2GeSb", "space_group": "P-6m2", "property": "plasma frequency and Fermi velocity", "method": {"name": "r²SCAN", "program": "The DFT code and BoltzTraP2 26.3.1", "known_error": "In our tests on 28 metals, its plasma frequencies missed the measured ones by 13% in the median and were mostly too high, most of all in the magnets Fe and FeSn, at 1.7 and 2.6 times the measured."}, "notes": ["BoltzTraP2 interpolated the bands from 765 irreducible k-points. The sums over the Fermi surface are at 300 K, without spin–orbit coupling. The plasma frequency is Drude's, unscreened. All electrons are taken to have one mean free path λ, which isn't calculated. Correlations that make electrons heavier are left out."], "values": {"plasma_frequency_eV": 3.09, "rms_fermi_velocity_1e5_m_per_s": 4.37, "resistivity_times_mean_free_path_1e-16_ohm_m2": 26.5, "lowest_plasma_frequency_eV": 1.17, "highest_plasma_frequency_eV": 3.7, "resistivity_times_mean_free_path_along_best_axis_1e-16_ohm_m2": 19.3, "resistivity_times_mean_free_path_along_worst_axis_1e-16_ohm_m2": 104}, "structure": {"cell": {"a": 4.479, "c": 8.471}, "sites": [["La", "2g", 0, 0, 0.2632], ["Pd", "1c", "1/3", "2/3", 0], ["Pd", "1f", "2/3", "1/3", 0.5], ["Ge", "1d", "1/3", "2/3", 0.5], ["Sb", "1e", "2/3", "1/3", 0]], "relaxed_in": "r²SCAN", "starting_structure": "a calculated one from the Open Quantum Materials Database"}, "ground_state": {"method": "r²SCAN", "program": "dft", "energy_above_hull_meV_per_atom": 24, "magnetic_order": "none"}, "notes_on_the_results": {"notes": ["The plasma frequency is 3.70 eV in the ab plane and 1.17 along c, with a root mean square of 3.09. On their own k-mesh, these sums have 0.47 states per eV and atom at the Fermi level.", "The resistivity times λ is 19.3 × 10⁻¹⁶ Ω m² in the ab plane and 104 along c, with a harmonic mean of 26.5."]}, "run_times": {"this_property": ["r²SCAN single point with band energies, 2 runs (6 atoms, 405 k-points): 18 s (bands at 64 k-points) and 23 s (bands at 135 k-points) on 4 vCPUs (AMD EPYC).", "r²SCAN single point with band energies, 5 runs (6 atoms, 405 k-points): from 11 s to 16 s (both of those: bands at 320 k-points) on 16 vCPUs (AMD EPYC), summing to 68 s.", "BoltzTraP2, band interpolation and Boltzmann transport, 4 runs (6 atoms, 5 bands): from 4 s (64 irreducible k-points) to 10 s (765 irreducible k-points) on 4 vCPUs (AMD EPYC), summing to 24 s.", "Together these used 22 vCPU-minutes."]}}